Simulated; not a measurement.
{"formula": "La2PtGa7", "space_group": "P-4m2", "property": "electric field gradients and quadrupole couplings", "method": {"name": "r²SCAN", "program": "dft", "known_error": "These runs use's own PAW data, which differ from the ground state's."}, "notes": ["The gradients are for atoms at rest. Vzz is the tensor's principal value of largest size. A coupling is the size of eQVzz/h, for the isotope's tabulated quadrupole moment Q (Stone, IAEA, INDC(NDS)-0833, 2021). A site's number counts its element's sites in the structure's order.", "Spin–orbit coupling is left out, which can move the gradients at and beside Pt. In our tests it moved some heavy elements' by next to nothing, and Bi's in Bi₂Se₃ by over half.", "We haven't compared a gradient at Pt with measurement, so the known error doesn't cover it."], "caution": "Some of these results are doubtful; see the notes after them.", "structure": {"cell": {"a": 4.38, "c": 10.421}, "sites": [["La", "2g", 0, 0.5, 0.245], ["Pt", "1a", 0, 0, 0], ["Ga", "1b", 0.5, 0.5, 0], ["Ga", "1c", 0.5, 0.5, 0.5], ["Ga", "1d", 0, 0, 0.5], ["Ga", "2g", 0, 0.5, 0.6344], ["Ga", "2g", 0, 0.5, 0.8745]], "relaxed_in": "r²SCAN", "starting_structure": "a calculated one from the Alexandria database"}, "values": {"sites": {"La": {"Vzz_1e21_V_per_m2": -3.44, "asymmetry": 0.02, "isotope": "139La", "quadrupole_coupling_size_MHz": 17.1, "highest_NQR_line_MHz": 3.67}, "Pt": {"Vzz_1e21_V_per_m2": -12.5, "asymmetry": 0.0, "Vzz_axis": "along c"}, "Ga1": {"Vzz_1e21_V_per_m2": -6.46, "asymmetry": 0.0, "isotope": "69Ga", "quadrupole_coupling_size_MHz": 26.7, "highest_NQR_line_MHz": 13.3}, "Ga2": {"Vzz_1e21_V_per_m2": -6.19, "asymmetry": 0.0, "isotope": "69Ga", "quadrupole_coupling_size_MHz": 25.6, "highest_NQR_line_MHz": 12.8}, "Ga3": {"Vzz_1e21_V_per_m2": -6.37, "asymmetry": 0.0, "isotope": "69Ga", "quadrupole_coupling_size_MHz": 26.4, "highest_NQR_line_MHz": 13.2}, "Ga4": {"Vzz_1e21_V_per_m2": -0.92, "asymmetry": 0.79, "isotope": "69Ga", "quadrupole_coupling_size_MHz": 3.82, "highest_NQR_line_MHz": 2.1}, "Ga5": {"Vzz_1e21_V_per_m2": -4.74, "asymmetry": 0.24, "isotope": "69Ga", "quadrupole_coupling_size_MHz": 19.6, "highest_NQR_line_MHz": 9.89}}}, "ground_state": {"method": "r²SCAN", "program": "dft", "energy_above_hull_meV_per_atom": 53, "magnetic_order": "none"}, "notes_on_the_results": {"notes": ["By Löwdin's projections in the DFT code, Pt's d orbitals hold 9.01 electrons, and dxy + dx²−y² − (dxz + dyz)/2 − dz² is +0.03, with z along the axis of Vzz. These counts move charge from anions to cations, so they compare only between sites with like neighbours, and to about 0.03 electron. A positive imbalance makes Vzz more positive, but uneven p orbitals, which aren't counted, often outweigh it.", "The gradient at Pt is what is left of large parts that cancel.", "At La, Ga1, Ga2, Ga3, Ga4 and Ga5, a coarser mesh of k-points may change the gradient by up to a quarter, or by 0.04 × 10²¹ V/m² where it is small.", "The remaining notes are on the crystal's structure and ground state.", "The crystal lies 53 meV per atom above another structure of this formula, one built by analogy with a form of La₂AuGa₇, in space group P4mm."]}, "run_times": {"this_property": ["r²SCAN single point with electric field gradients (10 atoms, 1,960 k-points): 99 s on 4 vCPUs (Intel Xeon).", "r²SCAN single point with electric field gradients on a coarser k-mesh as a check (10 atoms, 968 k-points): 85 s on 4 vCPUs (Intel Xeon).", "r²SCAN single point (10 atoms, 432 k-points): 56 s on 4 vCPUs (Intel Xeon).", "Together these used 16 vCPU-minutes."]}}